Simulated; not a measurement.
{"property": "binding of a point defect to a dislocation", "host": "GaAs", "host_structure": "zinc-blende", "dislocation": "Frank partial of vacancy type", "burgers_vector": "1/3⟨111⟩, 3.27 Å long", "line": "⟨110⟩", "fault_plane": "{111}", "core": "Ga core", "form": "a bonding that the learned potential proposed, split or spread over 8 Å", "defect": "interstitial Ni", "series": ["Interstitials at the Frank partial of vacancy type (Ga core) in GaAs, by defect", "Interstitial Ni at the dislocations of GaAs, by dislocation"], "definition": "The defect's energy in the perfect crystal less that at its best place found at the core, each over the same cell without it, so that a positive value means attraction. The defect is defined by the atoms added and removed, and may take any shape. The main value has the Fermi level at the middle of each method's own gap, and on each side the charge that HSE06 makes stable there, among those found. The cores' own bands keep their filling.", "cell": "A periodic cell of 616 atoms, 16.0 Å long along the line, has two straight dislocations of opposite sign, joined by a ribbon of intrinsic stacking fault. Each lies 18 Å from the nearest other, and the cell was strained to cancel its mean stress, except along the line. The two cores are chemically unlike, and can carry opposite charges, which shifts each one's electrostatic potential. One dislocation takes the defect.", "method": "Plane-wave PAW DFT in our DFT code, at 0 K, with no vibrations or spin–orbit coupling. Every run has a cutoff of 330 eV (the middle of its fade, and below the program's default for many elements), with our DFT code's larger frozen core for As, and Gaussian smearing of 0.01 eV. r²SCAN relaxed the structures, at its own lattice. The values in HSE06 and a dielectric-dependent r²SCAN hybrid (8.6% exact exchange, which is 1/ε∞ in r²SCAN) are single points on those. Each supercell's energy follows our DFT code's search for lower electronic states, magnetic ones included. The reference is a perfect supercell of 576 atoms with the same length along the line. Forces are under 0.02 eV/Å, at the k-point (¼, ¼, ¼). Charged cells have Kumagai and Oba's correction, with r²SCAN's static permittivity (a mean of 13.7), and the two cells are aligned by the potential at the atoms farthest from the cores. A charge counts only where our own test finds its carriers bound to the defect, and not spread through the cell or along a core. A carrier that only a hybrid's own relaxation would trap is missed.", "search": "At the core the learned potential PET-OMat made 96 relaxations, from unlike hollows and other places and from random leaps. At each charge of the main search another learned potential relaxed 76 starts. In 224 more in all, the interstitial had changed places with a near atom. DFT relaxed 18 structures: the lowest of those, and at other charges its own lowest and some with a bond opened. The perfect crystal was searched likewise, with 6 in DFT.", "known_errors": "This kind of calculation missed its small check against measurements. In Si, r²SCAN binds neutral O 44% and neutral B 90% more strongly than measured, and neutral Au 53% more weakly, though measurements average over sites. A weaker check of sites, mostly against images of nitride alloys, passed with 9 of 10: in eight cases in GaN, AlN and diamond (four from one experiment) r²SCAN puts the solute on the observed side of the core, as its size alone would, and in GaN it picks the dislocation that gathers more Al, but not the one that gathers more Mg. Binding energies in other hosts, and the charge levels, are unchecked. In 15 repeats, a cell with 1.8 times the atoms changed r²SCAN's binding by 0.025 eV (3%) on average, and by up to 0.08 eV (20%) for a charged dopant in GaAs. In 5, a longer line changed it by 0.016 eV (1%) on average. In 29 random cases, two searches from different seeds, one twice as wide and neither with exchanges of atoms, gave main values within 0.05 eV in 25. For a vacancy and an interstitial in SiC they differed by 0.6 and 0.7 eV (19 and 66%). In 6 cases the energy at some charge differed by over 0.1 eV, so the other charges and the levels are less sure. On 67 bindings in 14 semiconductors, r²SCAN in VASP differed by 0.024 eV (2%) on average, and at most by 0.18 eV (43%), for Cu in InP. That leaves out five in which VASP ended in another spin state, and those in which it gave no value. In 58 tests of r²SCAN, PBEsol and RPBE on small cells, these settings gave forces within 0.5% of those at 600 eV with the default cores.", "doubts": ["A charged defect's binding here includes the electrostatic potential of a charged line, which depends on the distance to the other core, and in a real crystal on its screening."], "charge": {"at_the_core": 1, "in_the_perfect_crystal": 0}, "binding_energy_eV": {"r²SCAN": 0.8, "HSE06": 0.9, "dielectric-dependent r²SCAN hybrid": 0.83}, "agreement": "All find attraction. They span 0.10 eV, or 12% of their mean size.", "by_charge": {"+2": {"r²SCAN at the core": "2 As + 4 Ga at 2.35–2.50 Å, 0.0 μB", "r²SCAN in the perfect crystal": "leaves holes in a band"}, "+1": {"r²SCAN at the core": "2 As + 4 Ga at 2.35–2.52 Å, 1.0 μB", "r²SCAN in the perfect crystal": "3 As + 3 Ga at 2.35–2.50 Å, 1.0 μB", "binding_eV": {"r²SCAN": 1.11, "HSE06": 0.98}}, "0": {"r²SCAN at the core": "3 As + 4 Ga at 2.32–2.57 Å, 0.0 μB", "r²SCAN in the perfect crystal": "3 As + 3 Ga at 2.39–2.43 Å, 0.0 μB", "binding_eV": {"r²SCAN": 0.95, "HSE06": 0.88}}, "−1": {"r²SCAN at the core": "1 As + 4 Ga at 2.28–2.67 Å, 1.0 μB, and metastable, as freeing carriers to a band gains 0.26 eV", "r²SCAN in the perfect crystal": "not calculated"}, "−2": {"r²SCAN at the core": "2 As + 4 Ga at 2.30–2.83 Å, 0.0 μB", "r²SCAN in the perfect crystal": "leaves electrons in a band"}}, "charge_levels": {"about": "Transitions between the charges that count, in eV above the perfect crystal's valence edge, so with no shallow, hydrogen-like ones. HSE06 has only the charges that r²SCAN makes stable in or near its gap, at the core or in the crystal. The core's are given only within the window in which the clean core stays neutral, as judged by the clean array's bands and by opening a bond to trap two carriers.", "r²SCAN": {"crystal's_gap": 0.96, "in_the_perfect_crystal": {"+1/0": 0.17}, "window": [0.09, 0.85], "at_the_core": {"+2/+1": 0.14, "+1/0": 0.32}, "binding_eV_with_the_Fermi_level_at_the_window's_ends": [1.15, 0.96]}, "HSE06": {"crystal's_gap": 1.36, "in_the_perfect_crystal": {"+1/0": 0.6}, "window": [0.1, 1.22], "at_the_core": {"+2/+1": 0.17, "+1/0": 0.71, "0/−2": 1.13}, "binding_eV_with_the_Fermi_level_at_the_window's_ends": [1.05, 1.05]}}, "by_place": {"about": "r²SCAN's binding at each unlike place that it relaxed, with the charge 0 there and in the perfect crystal.", "columns": ["x from the core's middle (Å)", "y", "the clean site's volume (% over the crystal's)", "nearest atoms", "binding (eV)"], "rows": [[0.6, 1.1, 3.0, "3 As + 4 Ga at 2.32–2.57 Å", 0.95], [0.7, 0.9, 5.5, "3 As + 2 Ga at 2.30–2.52 Å", 0.81], [-0.5, 1.3, 0.6, "3 Ga + 3 As at 2.31–2.49 Å", 0.79], [1.1, -1.3, 2.5, "2 As + 4 Ga at 2.31–2.52 Å", 0.72], [3.5, 0.0, 9.2, "1 As + 4 Ga at 2.31–2.81 Å", -0.01]]}, "structures_in_r²SCAN": {"about": "Of the main states. Atoms are given in Å from the guest, with z along the line, and at the core y normal to {111}. The crystal's nearest neighbours are 2.45 Å apart. An interstitial's clean site is the six nearest atoms of the clean cell. A Löwdin charge depends on its basis, and suits only a comparison of the two places.", "clean_core": {"period_ang": 8.02, "in_8.02_ang_of_line": {"rings_of_3_4_5_or_7_atoms": {"4": 2, "5": 7, "7": 6}, "atoms_without_their_four_usual_neighbours": {"As bonded to 5 Ga": 2, "Ga bonded to 3 As and 1 Ga": 6}}, "shortest_and_longest_bonds_ang": {"Ga–As": [2.38, 2.72], "Ga–Ga": [2.4, 2.47]}, "least_and_greatest_bond_angle_deg": [75, 157]}, "at_the_core": {"ang_from_the_core's_middle": 1.7, "side": "away from the extra half-plane (stretched)", "clean_site's_Voronoi_volume_percent_over_the_crystal's": 1.8, "electron's_potential_energy_at_the_clean_site_over_the_far_atoms'_eV": 0.1, "nearest_atoms": "2 As + 4 Ga at 2.35–2.52 Å", "host_atoms_that_moved_over_0.3_bonds": 0, "Lowdin_charge_e": 0.6, "moment_added_to_the_cell_muB": 1.0, "guest's_Hirshfeld_moment_muB": 0.39, "charge_correction_eV": 0.05, "atoms": ["Ni 0.00 0.00 0.00", "As -2.24 0.69 0.00", "Ga -0.27 1.05 2.16", "Ga -0.27 1.05 -2.16", "Ga 0.65 -1.27 -2.04", "Ga 0.66 -1.27 2.04", "As 2.02 -1.50 0.00", "Ga -2.51 -1.74 0.00", "As -1.42 -2.52 -2.01", "As -1.40 -2.55 2.01", "As 0.70 3.23 2.02", "As 0.70 3.23 -2.03", "Ga 2.08 3.58 0.00", "Ga 4.23 -0.17 0.01", "Ga -3.50 1.46 -2.02", "Ga -3.50 1.46 2.03"]}, "in_the_perfect_crystal": {"nearest_atoms": "3 As + 3 Ga at 2.39–2.43 Å", "host_atoms_that_moved_over_0.3_bonds": 0, "Lowdin_charge_e": 0.48, "moment_added_to_the_cell_muB": 0.0, "relaxation_volume_from_the_cell's_pressure_ang3": 7.4, "atoms": ["Ni 0.00 0.00 0.00", "As -0.11 1.21 2.05", "As -0.11 1.21 -2.05", "As 1.07 -2.14 0.00", "Ga -1.34 2.02 0.00", "Ga -0.16 -1.31 -2.04", "Ga -0.16 -1.31 2.04", "As 3.33 1.18 0.00", "Ga 2.20 2.01 -2.02", "Ga 2.20 2.01 2.02", "Ga 3.37 -1.28 0.00", "Ga -3.60 -1.27 0.00", "As -3.64 1.18 0.00", "As -2.47 -2.11 -2.02", "As -2.47 -2.11 2.02"]}}, "run_times": ["r²SCAN relaxation of the host alone in the dipole's cell, with a search for lower electronic states, in our DFT code (616 atoms): 56 s on one H200.", "a search of a defect's sites and shapes, with the learned potential PET-OMat, 2 runs (576 to 616 atoms): 184 to 408 s each on 16 vCPUs (Intel Xeon).", "r²SCAN relaxation of the defect in the dipole's cell, with a search for lower electronic states, in our DFT code, 18 runs (617 atoms): 102 to 150 s each on one H100.", "relaxations with a learned potential, and not DFT, 15 runs (577 to 617 atoms): 6 to 23 s each on one shared H100.", "r²SCAN relaxation of the host after the guest has left, in the dipole's cell, with a search for lower electronic states, in our DFT code, 2 runs (616 atoms): 68 to 69 s each on one H100.", "HSE06 single point of the defect in the dipole's cell, with a search for lower electronic states, in our DFT code, 4 runs (617 atoms): 165 to 334 s each on one H100.", "HSE06 single point of the host alone in the dipole's cell, with a search for lower electronic states, in our DFT code (616 atoms): 108 s on one H200.", "r²SCAN relaxation of carriers that the clean core traps, in the dipole's cell, with a search for lower electronic states, in our DFT code, 2 runs (616 atoms): 59 to 102 s each on one H200.", "HSE06 single point of carriers that the clean core traps, in the dipole's cell, with a search for lower electronic states, in our DFT code (616 atoms): 102 s on one H200.", "dielectric-dependent r²SCAN hybrid single point of the defect in the dipole's cell, with a search for lower electronic states, in our DFT code (617 atoms): 201 s on one H100.", "dielectric-dependent r²SCAN hybrid single point of the host alone in the dipole's cell, with a search for lower electronic states, in our DFT code (616 atoms): 134 s on one H200.", "r²SCAN relaxation of the host alone in the perfect supercell, with a search for lower electronic states, in our DFT code (576 atoms): 41 s on one H100.", "r²SCAN relaxation of the defect in the perfect supercell, with a search for lower electronic states, in our DFT code, 6 runs (577 atoms): 60 to 193 s each on one H200.", "HSE06 single point of the defect in the perfect supercell, with a search for lower electronic states, in our DFT code, 2 runs (577 atoms): 115 to 360 s each on one H200.", "HSE06 single point of the host alone in the perfect supercell, with a search for lower electronic states, in our DFT code (576 atoms): 87 s on one H200.", "dielectric-dependent r²SCAN hybrid single point of the defect in the perfect supercell, with a search for lower electronic states, in our DFT code (577 atoms): 143 s on one H200.", "dielectric-dependent r²SCAN hybrid single point of the host alone in the perfect supercell, with a search for lower electronic states, in our DFT code (576 atoms): 114 s on one H200."]}